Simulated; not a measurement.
{"title": "an adsorbed MoOCl₃ taking Cl from the terrace, and leaving as MoOCl₄, on Mo(110) with 4 Cl on the cell's terrace", "sort": "a metal adatom's uptake of a ligand, and its desorption", "process": "chemical etching, by neutral molecules or atoms in a vacuum, with no ions, light or solvent", "equation": "*MoOCl₃ + *Cl → MoOCl₄(g)", "notation": "A star marks an atom or group that is bound to the metal, and (g) one molecule in the gas. The adatom is written with every ligand that touches it, whether or not that also touches the terrace.", "surface": "Mo(110), with one Mo adatom as *MoOCl₃, and 4 further Cl on the terrace in each cell (3.6 per nm²). A learned potential relaxed 240 arrangements, and DFT 3 of the lowest that have just those ligands on the adatom, a further Cl near it and a whole terrace. The lowest that kept those ligands and the terrace in DFT began the search for paths. But the energies count from a form that r²SCAN+rVV10 puts about 0.28 eV lower. It came from a later check, which compared the minima that DFT had already met with any new ones that a learned potential proposed and DFT relaxed, with the further Cl at any distance. Another may be lower still.", "series": [{"series": "A metal's adatom takes a ligand from the terrace and desorbs (the element that it takes: Cl; the atoms of that element that it already has: 3; its other ligands, which are O atoms: 1; the atoms of that element on the cell's terrace: 4)", "what_changes": "the metal and its face", "here": "Mo on Mo(110)"}, {"series": "A metal's adatom takes a ligand from the terrace and desorbs (the metal and its face: Mo on Mo(110); the atoms of that element that it already has: 3; its other ligands, which are O atoms: 1; the atoms of that element on the cell's terrace: 4)", "what_changes": "the element that it takes", "here": "Cl"}, {"series": "A metal's adatom takes a ligand from the terrace and desorbs (the metal and its face: Mo on Mo(110); the element that it takes: Cl; its other ligands, which are O atoms: 1; the atoms of that element on the cell's terrace: 4)", "what_changes": "the atoms of that element that it already has", "here": 3}, {"series": "A metal's adatom takes a ligand from the terrace and desorbs (the metal and its face: Mo on Mo(110); the element that it takes: Cl; the atoms of that element that it already has: 3; the atoms of that element on the cell's terrace: 4)", "what_changes": "its other ligands, which are O atoms", "here": 1}, {"series": "A metal's adatom takes a ligand from the terrace and desorbs (the metal and its face: Mo on Mo(110); the element that it takes: Cl; the atoms of that element that it already has: 3; its other ligands, which are O atoms: 1)", "what_changes": "the atoms of that element on the cell's terrace", "here": 4}], "method": {"slab": "The slab was cut from the bulk crystal, with 4 atomic layers. The lowest 2 are held at the bulk's places. For this record DFT relaxed all but the 32 held atoms of the slab's 73 (Mo₆₅OCl₇), in a periodic cell of 10.89 by 10.89 Å at 109° (1.12 nm²) that is 22.5 Å high.", "dft": "Plane-wave PAW DFT, with a cutoff of 540 eV (around which the plane waves fade out), a 3×3 mesh of k-points centred on Γ, Gaussian smearing of 0.2 eV and a dipole correction. Each gas is one molecule in a box, at the same cutoff. Structures were converged on r²SCAN+rVV10's own forces, to 0.03 eV/Å unless a doubt says otherwise, by our optimiser, in which a learned potential only chooses the next point. Each energy is then a single point with a search for lower electronic states, magnetic ones included. The values in rev-vdW-DF2 and RPBE are such single points on r²SCAN+rVV10's structures, and not those methods' own minima or saddles. RPBE has no dispersion term, so can put a state that dispersion binds, as it does a large adsorbed molecule, far too high.", "search": "Paths were searched with the potential PET-MAD (PET-MAD-S 1.6, learned from r²SCAN without spin), with D3(BJ) added. From 4 choices of reacting atoms it relaxed 240 poses with the bonds half made, tried to climb from 0 of them to saddles, and drove the bonds from 78 other starts, and found 0 paths. The choices were of these sorts: with Cl pulled along the terrace; with Cl pulled off the terrace. A path, or another reaction altogether, may exist. Beside those counts, a second search from 20 new starts, with another learned potential, offered DFT no further path.", "zero_point_terms": "They are harmonic, from the vibrations of 9 atoms at and around the reacting bonds, with all the others held.", "warnings": "The optimiser's points go through the program's interface for dynamics, which can warn of a trajectory's energy whenever the search jumps to an unrelated structure. A real change of electronic state at a given structure shows against its single point, and is then listed as a doubt."}, "known_errors": ["This sort of step hasn't been checked against measurements. In a related check of 14 measured bonds of H, O, Cl and I atoms to metals, r²SCAN+rVV10 overbound by a mean 12% (28% in the four with a halogen), where RPBE erred by 5%.", "In 25 such steps whose site and path were searched again, from other seeds and harder, the barrier moved by a mean 0.09 eV (16%). It fell by 0.1 to 0.2 eV in four, and rose by 0.1 to 0.5 eV in six. ", "Energies are electronic ones, extrapolated to no smearing, with no zero-point, thermal or entropy terms and no spin–orbit coupling. They hold for this slab and coverage, and the slab's size wasn't varied for this case.", "The adatom stands for one that a step edge, an ion or earlier etching has supplied, and the cost of making it isn't included. Real metals often etch through a thicker reacted layer, or as dimers and trimers, which weren't calculated."], "reacting_bonds": {"mechanism_searched": "The adatom binds one more Cl, which may also stay bound to the terrace. The path ends at the adsorbed MoOCl₄, if that has a minimum, and the desorption is then given only as an energy.", "bonds_to_form": ["Mo65–Cl70"], "bonds_free_to_break_or_stay": ["Mo50–Cl70", "Mo55–Cl70", "Mo51–Cl70"]}, "outcome": "No path for this step was found, so the barrier is unknown. The search ended thus: “The search with the potential found no path.” The product is the lowest that a separate search with the potential found, relaxed by DFT.", "values": [{"quantity": "barrier", "definition": "No path was found.", "eV": null}, {"quantity": "reaction energy", "definition": "The energy of the products apart less that of the surface before the step. It's negative where the step releases energy. The surface after is the lowest of 3 relaxed forms.", "eV": {"r²SCAN+rVV10": 7.63, "rev-vdW-DF2": 6.82, "RPBE": 4.39}, "agreement": "The slab's 2 methods with dispersion agree on the sign, and span 0.81 eV, or 11% of r²SCAN+rVV10's value. RPBE, without dispersion, has the same sign as r²SCAN+rVV10.", "zero_point_term_to_add_eV": {"r²SCAN+rVV10": 0.0}}, {"quantity": "reaction energy to the lowest adsorbed product found", "definition": "The energy of the lowest adsorbed product of a separate search, to which no path was calculated, less that of the surface before the step. In it the adatom is on 3 terrace atoms, and has O at 2.12 Å (on 3 terrace atoms), Cl at 2.36 Å (clear of the terrace), Cl at 2.46 Å (on 3 terrace atoms), Cl at 2.64 Å (on 2 terrace atoms) and Cl at 2.69 Å (on 3 terrace atoms).", "eV": {"r²SCAN+rVV10": 0.83, "rev-vdW-DF2": 0.79, "RPBE": 0.71}, "agreement": "The slab's 2 methods with dispersion agree on the sign, and span 0.04 eV, or 5% of r²SCAN+rVV10's value. RPBE, without dispersion, has the same sign as r²SCAN+rVV10."}, {"quantity": "desorption energy from the lowest adsorbed product found", "definition": "The energy of the products apart less that of this adsorbed product. No barrier to it was searched for.", "eV": {"r²SCAN+rVV10": 6.8, "rev-vdW-DF2": 6.03, "RPBE": 3.69}, "agreement": "The slab's 2 methods with dispersion agree on the sign, and span 0.77 eV, or 11% of r²SCAN+rVV10's value. RPBE, without dispersion, has the same sign as r²SCAN+rVV10."}], "notes": ["In the surface after the step the other adsorbed Cl atoms are in the lowest arrangement that was relaxed for this record, so the energies to the gas include their rearranging."], "states": {"about": "All of these are r²SCAN+rVV10's, unless a key names another method. An atom's number is its place in the cell, and a bonded neighbour is any atom within about 1.3 times the sum of the covalent radii, which at a saddle can be a mere contact. Energies count from the surface before the step, with any arriving gas far away. Atoms' moments are Hirshfeld's. Where a molecule has no bound empty level, its LUMO is a state of its box. A d band's centre is taken from 10 eV below the Fermi level to 5 eV above. The dipole is the whole cell's, and is positive where its positive end is on top.", "in_order": [{"state": "the surface before the step", "is": "a minimum", "energy_eV": 0.0, "lengths_Å": {"Mo65–Cl70": 5.12, "Mo50–Cl70": 2.6, "Mo55–Cl70": 2.58, "Mo51–Cl70": 2.49}, "bonded_neighbours_Å": {"Mo50": "Cl70 2.60, 10 Mo at 2.63 to 3.23", "Mo51": "Cl70 2.49, 10 Mo at 2.60 to 3.24", "Mo55": "Cl70 2.58, 10 Mo at 2.62 to 3.19", "Mo65": "O66 2.23, Cl67 2.41, Cl68 2.43, Cl69 2.46, Mo53 2.44, Mo49 2.64, Mo52 3.06, Mo54 3.44", "Cl70": "Mo51 2.49, Mo55 2.58, Mo50 2.60"}, "bader_charges_e": {"Mo50": 0.15, "Mo51": 0.19, "Mo55": 0.12, "Mo65": 1.01, "Cl70": -0.63}, "moments_muB": {"cell": 0.87, "Mo50": 0.02, "Mo51": -0.01, "Mo55": 0.0, "Mo65": 0.89, "Cl70": 0.0}, "work_function_eV": 4.61, "d_band_centres_from_the_fermi_level_eV": {"Mo50": -0.44, "Mo51": -0.46, "Mo55": -0.42, "Mo65": -0.42}, "dipole_e_Å": 0.11}, {"state": "the surface after the step", "is": "a minimum", "bonded_neighbours_Å": {"Mo50": "10 Mo at 2.61 to 3.13", "Mo51": "Cl73 2.57, 10 Mo at 2.61 to 3.15", "Mo55": "Cl71 2.49, 10 Mo at 2.61 to 3.17"}, "bader_charges_e": {"Mo50": 0.01, "Mo51": 0.12, "Mo55": 0.15}, "work_function_eV": 4.55, "dipole_e_Å": 0.17}, {"state": "the leaving gas", "is": "a molecule of MoOCl₄", "lengths_Å": {"Mo65–Cl70": 2.29}, "bonded_neighbours_Å": {"Mo65": "O66 1.65, Cl70 2.29, Cl69 2.29, Cl68 2.29, Cl67 2.29", "Cl70": "Mo65 2.29"}, "bader_charges_e": {"Mo65": 2.39, "Cl70": -0.44}, "homo_lumo_gap_eV": {"r²SCAN+rVV10": 1.66}}]}, "structures": {"about": "Positions in Å of the reacting groups and the atoms that hold them, with the vacuum along +z. The minima and saddles are r²SCAN+rVV10's. The slab is periodic in its plane, so two bonded atoms may be printed a cell apart.", "the surface before the step": "Mo49 3.57 5.14 12.70; Mo50 2.71 7.70 12.58; Mo51 5.40 0.04 12.60; Mo52 4.55 2.56 12.68; Mo53 6.34 5.17 12.47; Mo54 5.51 7.65 12.75; Mo55 4.61 10.26 12.61; Mo56 7.36 2.61 12.65; Mo57 9.06 5.13 12.87; Mo65 5.31 4.78 14.65; O66 7.37 4.26 14.00; Cl67 4.99 2.44 15.13; Cl68 2.98 5.29 15.15; Cl69 5.80 7.13 15.19; Cl70 3.09 9.40 14.51", "the surface after the step": "Mo49 3.65 5.11 12.62; Mo50 2.79 7.66 12.55; Mo51 1.85 10.24 12.63; Mo52 4.61 2.54 12.56; Mo53 6.34 5.15 12.58; Mo54 5.48 7.69 12.62; Mo55 4.46 10.31 12.64; Mo56 3.64 12.83 12.58; Mo57 -1.81 5.12 12.58"}, "run_times": ["search for an adatom's site with the learned potential PET-MAD and D3(BJ), 2 runs (73 atoms): 1,047 to 1,155 s each on 16 vCPUs (AMD EPYC).", "r²SCAN+rVV10 relaxation, with the learned potential PET-MAD choosing the steps, 4 runs (67 to 73 atoms): 250 to 1,831 s each on 16 vCPUs (AMD EPYC, Intel Xeon).", "r²SCAN+rVV10 single point, with a search for lower electronic states, 6 runs (67 to 73 atoms): 421 to 1,509 s each on 16 vCPUs (AMD EPYC, Intel Xeon).", "r²SCAN+rVV10 relaxations of a molecule in the DFT code, from several shapes and spins (6 atoms): 141 s on 8 vCPUs (Intel Xeon).", "starts for a second search with the learned potential PET-MAD and D3(BJ), 3 runs (73 atoms): 205 to 448 s each on 8 vCPUs (AMD EPYC).", "searches for saddles and their ends with a learned potential, and not DFT, 3 runs (73 atoms): 66 to 157 s each on one shared H100.", "search for the step's paths with the learned potential PET-MAD and D3(BJ), 3 runs (73 atoms): 2,037 to 7,067 s each on 16 vCPUs (AMD EPYC, Intel Xeon).", "single points on a second search's paths with the learned potential PET-MAD and D3(BJ) (73 atoms): 59 s on 4 vCPUs (AMD EPYC).", "r²SCAN+rVV10 relaxation, with the learned potential PET-MAD choosing the steps, 7 runs (67 to 73 atoms): 244 to 2,426 s each on 32 vCPUs (AMD EPYC, AMD EPYC 9755, Intel Xeon, Intel Xeon Platinum 8488C).", "r²SCAN+rVV10 single point, with a search for lower electronic states, 5 runs (73 atoms): 381 to 578 s each on 32 vCPUs (AMD EPYC, AMD EPYC 9755, Intel Xeon 6975P-C).", "r²SCAN+rVV10 search for saddles and their ends in the DFT code, with the learned potential PET-MAD choosing the steps (73 atoms): 19,268 s on 32 vCPUs (AMD EPYC).", "search for the lowest product with the learned potential PET-MAD and D3(BJ) (73 atoms): 77 s on 16 vCPUs (AMD EPYC).", "relaxations with the learned potential PET-MAD and D3(BJ) (67 atoms): 284 s on 8 vCPUs (AMD EPYC).", "a run of the DFT code that needed more memory, 2 runs (67 atoms): 2,252 to 2,556 s each on 16 vCPUs (Intel Xeon).", "r²SCAN+rVV10 relaxation of a molecule in the DFT code, with the learned potential PET-MAD choosing the steps, 2 runs (6 atoms): 26 to 37 s each on 8 vCPUs (AMD EPYC).", "r²SCAN+rVV10 single point of a molecule in the DFT code, with a search for lower electronic states, 2 runs (6 atoms): 35 to 56 s each on 8 vCPUs (AMD EPYC).", "rev-vdW-DF2 single point of a molecule in the DFT code, with a search for lower electronic states (6 atoms): 84 s on 8 vCPUs (Intel Xeon).", "RPBE single point of a molecule in the DFT code, with a search for lower electronic states (6 atoms): 48 s on 8 vCPUs (Intel Xeon).", "rev-vdW-DF2 single point, with a search for lower electronic states (73 atoms): 351 s on 32 vCPUs (Intel Xeon 6975P-C).", "RPBE single point, with a search for lower electronic states (73 atoms): 246 s on 32 vCPUs (AMD EPYC 9755).", "rev-vdW-DF2 single point, with a search for lower electronic states, 2 runs (67 to 73 atoms): 520 to 643 s each on 16 vCPUs (AMD EPYC 9755, Intel Xeon Platinum 8488C).", "RPBE single point, with a search for lower electronic states, 2 runs (67 to 73 atoms): 450 to 570 s each on 16 vCPUs (AMD EPYC 9755, Intel Xeon 6975P-C).", "r²SCAN+rVV10 force constants by finite differences in the DFT code (67 atoms): 937 s on 16 vCPUs (Intel Xeon).", "r²SCAN+rVV10 force constants by finite differences in the DFT code (6 atoms): 505 s on 8 vCPUs (Intel Xeon).", "r²SCAN+rVV10 force constants by finite differences in the DFT code (73 atoms): 4,138 s on 32 vCPUs (Intel Xeon Platinum 8488C)."]}